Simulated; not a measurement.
{"fragment": "CH3N(CH)CH2CH(CH3)O", "formula": "C5H10NO", "face": "Ni(111)", "about": "Part of a network of reactions for the thermal atomic layer deposition of Ni on itself. The slab was cut from the crystal at rev-vdW-DF2's lattice (a = 3.497 Å), and is 6.1 Å thick, with its lowest 50% of atoms held. It's a magnet in rev-vdW-DF2, with up to 0.7 μB on an atom, and the learned potentials that proposed its structures take no spin. In rev-vdW-DF2's tests of this slab with Cl, CO and an adatom, a finer k-mesh than the energies' moved an energy of adsorption by up to 0.01 eV (0.8%), a wider cell (where the site was the same) by 0.007 eV (0.4%), and more held layers by 0.01 eV (0.6%), where the percentages are of those energies' mean size. r²SCAN+rVV10 makes the clean slab a stronger magnet than rev-vdW-DF2 does (0.81 μB an atom against 0.65), and can stand apart on it: counted from CH₄ and H₂, it puts a C atom 0.48 eV higher, against at most 0.13 on the pure metals without spin.", "method": "Plane-wave PAW DFT. rev-vdW-DF2 made the structures and vibrations, from starts that learned potentials proposed, and r²SCAN+rVV10, optB88-vdW and RPBE are single points on those structures. optB88-vdW is close kin to rev-vdW-DF2, so their agreement shows little, and RPBE has no dispersion, so it binds large fragments too weakly. A star marks what is adsorbed. Each fragment is alone in its cell on a clean face, where a film that grows is crowded and rough. Energies are electronic, with no zero-point energy unless they say so. The slab is Ni64, with its lowest 32 atoms held, in a cell of 0.85 nm² by 25 Å, with a dipole correction. Its k-mesh is 2×2 shifted for structures and 3×3 shifted for energies, which are extrapolated from a Gaussian smearing of 0.2 eV. Each energy had a search for lower electronic states. rev-vdW-DF2's also tested for a magnet, and the other methods have spin only where it found one. Free molecules and solids were relaxed in rev-vdW-DF2 too, in cells and meshes of their own, and each method has one cutoff for them and the slab. Atoms count as bonded within 1.22 times the sum of their covalent radii plus 0.1 Å, and hollows of different stacking aren't told apart. Wavenumbers are with the slab held still, so by the reduced mass the stretch of a bond to one of its atoms is too low, by up to about half where that atom is much the lighter.", "search": "The learned potential PET-MAD relaxed 112 starts, which were made by docking it at random sites. It then tried 96 changes to the lowest. Another learned potential relaxed 144 more starts. DFT relaxed 5 of the proposed structures.", "known_errors": ["Against 9 binding energies of H, O and small molecules on Ru, Rh and Ir, derived from measurements, the mean absolute error was 0.33 eV (29% of the mean size) in rev-vdW-DF2, 0.49 (43%) in r²SCAN+rVV10, 0.33 (29%) in optB88-vdW and 0.29 (25%) in RPBE. In rev-vdW-DF2, all of them were too strong. RPBE's error is mostly that of NH₃ and two alkanes, which it binds too weakly or not at all. In rev-vdW-DF2, 7 differences between them of over 0.2 eV (0.61 on average) were 25% off, and 100% had the right sign. So rev-vdW-DF2 missed our pass mark (0.2 eV and 25%, with differences under 50% off and 85% right in sign). Trends between faces are barely tested. No measured case had a halogen, a precursor or a large ligand, or was on Mo or a compound.", "A random 75 early fragments were searched again, about three times as hard and from another seed. In rev-vdW-DF2 that found a state over 0.1 eV lower (3% of a mean formation energy) in 6 of them, by at most 0.8 eV. The larger ones among them had had about 50 to 65 starts on PET-MAD, where later ones have 112."], "first_starts_that_became_something_else_on_PET-MAD": {"CH3N(C)CH2CH(CH3)O* + H*": 21, "CH3N(C)CH2CH(CH3)OH*": 8, "CH3N(CH)CH2C(CH3)O* + H*": 6, "cyclo[CH(CH3)CH2N(CH3)CHO]*": 5, "others": 1}, "formation_energy_eV": {"reaction": "5 CH4(g) + NH3(g) + H2O(g) → CH3N(CH)CH2CH(CH3)O* + 7.5 H2(g)", "rev-vdW-DF2": 4.13, "r²SCAN+rVV10": 4.41, "optB88-vdW": 4.06, "RPBE": 6.85, "range": "2.79 eV, 57% of their mean size (0.35 eV without RPBE)", "signs": "agree"}, "in_rev-vdW-DF2": {"bonded": "C to 3 Ni; H to 1 Ni; O to 3 Ni", "bonds_to_the_slab_Å": {"C1–Ni(s)": [1.95, 1.97, 2.02], "H2–Ni(s)": [1.67], "O17–Ni(s)": [1.95, 1.98, 1.99]}, "own_bonds_Å": {"C1–H2": 1.18, "C1–N3": 1.37, "N3–C4": 1.46, "N3–C8": 1.46, "C8–C11": 1.54, "C11–C13": 1.52, "C11–O17": 1.43}, "bader_charge_e": -0.66, "bader_charges_e": {"C1": 0.11, "N3": -1.05, "C4": 0.34, "C8": 0.34, "C11": 0.49, "C13": 0.01, "O17": -1.05}, "work_function_eV": {"clean": 5.33, "with_it": 3.51}, "d_band_centre_of_the_bonded_atoms_when_clean_eV": -1.46, "moment_of_the_cell_μB": {"clean": 41.45, "with_it": 40.61}, "largest_move_of_a_slab_atom_Å": 0.15, "wavenumbers_cm-1": "65 71 104 109 153 198 230 240 249 288 324 348 416 464 518 527 598 646 828 845 888 910 1034 1063 1078 1088 1098 1152 1223 1272 1289 1313 1348 1354 1394 1418 1424 1431 1436 1454 1574 2101 2852 2899 2909 2926 2979 2984 2997 3009 3031", "poses_and_their_eV_above_it_on_the_structures_mesh": [["C to 3 Ni; H to 1 Ni; O to 3 Ni", 0.0], ["C to 3 Ni; N to 1 Ni; O to 3 Ni", 0.05], ["C to 3 Ni; H to 1 Ni; O to 3 Ni", 0.06], ["C to 3 Ni; N to 1 Ni; O to 3 Ni", 0.1], ["C to 3 Ni; N to 1 Ni; O to 3 Ni", 0.12]], "structure_Å": "C1 0.00 0.00 1.46; H2 1.14 -0.27 1.62; N3 -0.46 0.00 2.75; C4 0.37 -0.50 3.84; H5 0.14 0.05 4.76; H6 1.43 -0.34 3.59; H7 0.21 -1.58 4.01; C8 -1.89 0.09 3.03; H9 -2.02 0.40 4.08; H10 -2.33 0.87 2.38; C11 -2.62 -1.24 2.77; H12 -2.05 -2.07 3.22; C13 -4.04 -1.21 3.31; H14 -4.03 -1.13 4.41; H15 -4.60 -0.37 2.88; H16 -4.56 -2.14 3.03; O17 -2.63 -1.47 1.36; Ni(s) -0.09 1.40 0.11; Ni(s) 1.19 -0.78 0.03; Ni(s) -1.25 -0.74 0.12; Ni(s) -2.56 -2.97 0.07; Ni(s) -3.84 -0.73 0.03"}, "run_times": ["a search for a fragment's poses with the learned potential PET-MAD (81 atoms): 797 s on 16 vCPUs (AMD EPYC).", "relaxations with a learned potential, and not DFT (81 atoms): 27 s on one shared H100.", "rev-vdW-DF2 relaxation of a slab, 6 runs (64 to 81 atoms): 78 to 1,432 s each on 16 vCPUs (AMD EPYC, Intel Xeon).", "rev-vdW-DF2 single point on a slab, with a search for lower electronic states, 4 runs (64 to 81 atoms): 123 to 376 s each on 16 vCPUs (AMD EPYC, Intel Xeon).", "r²SCAN+rVV10 single point on a slab, with a search for lower electronic states, 2 runs (64 to 81 atoms): 859 to 1,065 s each on 16 vCPUs (AMD EPYC, Intel Xeon).", "optB88-vdW single point on a slab, with a search for lower electronic states, 2 runs (64 to 81 atoms): 463 to 588 s each on 16 vCPUs (Intel Xeon).", "RPBE single point on a slab, with a search for lower electronic states, 2 runs (64 to 81 atoms): 173 to 187 s each on 16 vCPUs (AMD EPYC, Intel Xeon).", "rev-vdW-DF2 force constants of an adsorbate by finite differences in the DFT code, 3 runs (81 atoms): 1,252 to 2,695 s each on 16 vCPUs (Intel Xeon)."]}